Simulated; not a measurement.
{"formula": "CuOsBr6", "space_group": "C2/m", "property": "magnetic ground state among collinear orders", "method": {"name": "r²SCAN+rVV10", "program": "dft", "known_error": "On insulators without a U in our tests, it told rightly whether a magnet has a net moment or is an antiferromagnet in 124 of 135, missed measured ordered moments by 0.4 μB on average, and gave an order to 9 of 22 that really have none. Its competing phases and elements may have used any of our builds. Put on one zero, their energies agreed within 0.13 meV per atom in nine of ten, but about one magnetic run in fifty ended in another state."}, "notes": ["The moments are spins alone, and a site's is that within a sphere whose radius is about 0.4 of its atom's shortest bond. That holds only a third to three quarters of a 4d or 5d ion's spin.", "A label such as Br1 counts that element's sites, in the structure's order.", "The values with spin–orbit coupling rest on a further run, with no atom moved and the spins started along c. All the others leave it out.", "r²SCAN binds monovalent Cu in halides too weakly against divalent Cu and the metal, by 0.3 to 0.5 eV for each Cu atom in our tests against measurement. So it makes the real CuCl, CuBr and CuI unstable, and halides with less Cu too stable.", "Without a U, the gap in r²SCAN+rVV10 of a compound with moments on an open d shell can be several times too narrow.", "The magnetic orders were compared without spin–orbit coupling, which is strong on Os, and can change which is lowest."], "caution": "Some of these results are doubtful; see the notes after them.", "structure": {"cell": {"a": 6.582, "b": 10.798, "c": 7.226, "beta": 123.04}, "sites": [["Cu", "2a", 0, 0, 0], ["Os", "2c", 0, 0, 0.5], ["Br", "4i", 0.4397, 0, 0.7195], ["Br", "8j", 0.003, 0.1554, 0.243]], "relaxed_in": "r²SCAN+rVV10", "starting_structure": "a calculated one from the Alexandria database"}, "values": {"magnetic_order": "antiferromagnetic", "kind_of_order_is_decided_in_this_method": true, "net_moment_μB_per_formula_unit": 0.0, "site_moments_μB": {"Cu": [0.48, -0.48], "Os": [1.13, -1.13], "Br1": [0.12, -0.12], "Br2": [0.08, -0.08]}, "with_spin_orbit": {"sizes_of_spin_moments_μB": {"Cu": 0.47, "Os": 1.05}}, "without_it_on_the_same_k_points": {"sizes_of_spin_moments_μB": {"Cu": 0.48, "Os": 1.13}}, "list_of_orders": [{"order": "the ground state's order (spins opposed in half of the Cu–Os pairs at 3.62 Å, half at 5.52 Å, half of the Cu–Cu pairs at 6.35 Å and all of the Cu–Os pairs at 6.35 Å)", "energy_meV_per_magnetic_atom": -25}, {"order": "spins opposed in none of the Cu–Os pairs at 3.62 Å, all at 5.52 Å, half of the Cu–Cu pairs at 6.35 Å and half of the Cu–Os pairs at 6.35 Å", "energy_meV_per_magnetic_atom": -22}, {"order": "spins opposed in half of the Cu–Os pairs at 3.62 Å, half at 5.52 Å, none of the Cu–Cu pairs at 6.35 Å and half of the Cu–Os pairs at 6.35 Å", "energy_meV_per_magnetic_atom": -22}, {"order": "Cu opposed to Os (spins opposed in all of the Cu–Os pairs at 3.62 Å, all at 5.52 Å, none of the Cu–Cu pairs at 6.35 Å and all of the Cu–Os pairs at 6.35 Å)", "energy_meV_per_magnetic_atom": -8.6}, {"order": "parallel spins", "energy_meV_per_magnetic_atom": 0}]}, "ground_state": {"method": "r²SCAN+rVV10", "program": "dft", "energy_above_hull_meV_per_atom": 17}, "notes_on_the_results": {"notes": ["By their coarse meshes of k-points, the list's energies can be several meV off.", "The crystal's relaxation moved far from the starting structure.", "Spins are opposed in half of the Cu–Os pairs at 3.61 Å. The spins form (101) layers 1.6 Å apart, two up and two down. The pairs that Br bridges at over 140° are Cu–Br–Os at 5.52 Å (180°), half opposed.", "This is the lowest state found from 16 collinear starts. The list's distances and energies, per Cu or Os atom, are from rougher runs with fewer k-points, on the structure relaxed from parallel spins. With the two compared states relaxed and with the full k-points, this state lies 26 meV per Cu or Os atom below parallel spins. The list leaves out further states, from −21 up. In the list, the state at 0 is a metal."]}}